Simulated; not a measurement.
{"property": "formation energy and charge levels of a defect in a 2D semiconductor or insulator", "host": "monolayer TiS₃ (ZrSe₃ type)", "formula": "TiS3", "defect": "Se on an inner site of S", "symbol": "Se_S(inner)", "series": ["Atoms on an inner site of S, in monolayer TiS₃, with what is put in changing", "Monolayers with Se on the site of an anion, with the host changing"], "method": "Plane-wave PAW DFT in our DFT code, on a free-standing monolayer that repeats only in its plane, with no symmetry and no vibrations. r²SCAN+rVV10 made 60 rough relaxations in a cell of 64 sites at one k-point, from different sites, remade bonds, random moves and net spins, and from the lowest neutral shapes among 120 relaxations in a learned potential. The search had no starts from the learned potential PET-MAD. In 3,051 other cases its starts gave a neutral form over 0.1 eV (4% of a typical gap) below the other first starts' in 1.0%, and such a form of another defect in 2.4%. That test covered only neutral states. r²SCAN+rVV10 relaxed the lowest few at each charge in the main cell of 192 sites at Γ, and HSE06, which has no dispersion here, relaxed the lowest few of those, and each charge's shape at the next. r²SCAN+rVV10 also tried HSE06's lowest. rev-vdW-DF2 relaxed only r²SCAN+rVV10's lowest, or failing that HSE06's. Each of these three functionals has its own lattice, which is held. Forces were brought under 0.025 eV/Å. The charges from −2 to +2 were tried. The screened hybrid is a single point on HSE06's structure. It is r²SCAN with a share of exact exchange that follows the sheet's calculated screening, from 8% at short range to 100% at long range. Spin–orbit coupling is only in the values that name it, which are single points with any moment along the normal. Each listed charge's lowest state in the main cell was tested by our DFT code's search for lower electronic states. A charged cell is corrected to a lone defect by our own form of the dielectric-slab correction (after Komsa and others, Phys. Rev. X 4, 031044), with r²SCAN+rVV10's static polarisabilities and the far atoms' potentials.", "lab_check_and_known_error": "This kind missed its lab check for levels, sites and ionisation energies, and passed it for the type of doping. The levels were measured by tunnelling in Mo and W dichalcogenides on substrates, while these sheets are free, and are themselves uncertain by 0.1 to 0.35 eV. With spin–orbit shifts added, HSE06's one-electron levels missed 21 measured depths by 0.30 eV on average (14% of the gap, against a mark of 10%), mostly by being shallower, and ordered 87% of clearly different pairs rightly. Its charge transition levels missed 12 by 0.29 eV (15%), the screened hybrid's by 0.27 (14%), and both ordered only 55% rightly. HSE06 had the measured type of doping in 24 of 26 cases, and the site, shape or spin in 10 of 14, some of them measured on thicker crystals, and two hosts' ionisation energies missed by 3% on average. Before doubtful measurements were set aside those were 25 of 29, 10 of 15 and, for three hosts, 6%. No formation energy was checked against a measurement. In r²SCAN+rVV10, and mostly in Mo and W dichalcogenides, a cell about twice as large moved formation energies and levels by 0.02 eV on average (under 1% of the mean energy or gap), though a shallow carrier's can move by 0.2. In that functional VASP repeated 49 formation energies to 0.02 eV on average (0.7% of their mean size), and 99 levels to under 0.01 eV (0.3% of the gap). In 59 cases from across this kind, a search with three times the starts found an HSE06 state that was over 0.1 eV lower (4% of a typical gap) at 10 of 195 charges, by up to 0.85 eV, though at none in a Mo or W dichalcogenide.", "definitions": "A defect counts as named while its guests stay near their sites and no other atom leaves its own by most of a bond. Other defects of the same atoms, such as swaps, weren't searched in full. Charge transition levels are thermodynamic, between the lowest shapes and spins found at each charge, and include the weakly screened energy of charging a sheet in vacuum. Of the band gaps, only the screened hybrid's and G₀W₀'s have that energy too, so a level just beyond another method's edge (a negative depth) can be inside a free sheet's gap. The screened hybrid's depths can be a few tenths of an eV too large, as its gap is mostly wider than G₀W₀'s and lacks spin–orbit coupling. A substrate or a dielectric would narrow the gap, and make donors and acceptors shallower. A carrier spreads over the cell if its mean weight on the outer half of the atoms is over 60% of that on all. A charge that is only such a carrier isn't counted, and a method that doesn't hold a charge has no value for its levels. A defect that is positive at mid-gap acts as a donor, and one that is negative as an acceptor, while a neutral one may still be a deep trap. There two charges are given where a level lies within 0.1 eV, and a neutral defect's spread carrier counts as given up. The screening length is 2π times the in-plane polarisability. One-electron levels are Kohn–Sham eigenvalues above that method's valence band, aligned by the far atoms with no charge correction. They're among the ten bands on either side of the last filled one, less those that spread over the cell. Without spin or spin–orbit coupling each holds two electrons. HSE06's solid reservoirs have r²SCAN+rVV10's cells, which are scaled to its own minimum unless they hold layers, chains or molecules. In a limit that is rich in one of the host's elements, the monolayer sets the other's, and no further compound is considered. A method in which the monolayer is unstable against its elements has no such limits. Heights count from the bent sheet, and nearest atoms are in Å from the defect's middle, with z along the normal. Moments are Hirshfeld's. A small v is a vacancy.", "notes": ["At the charge +2, r²SCAN+rVV10 didn't hold a further hole at the defect.", "At the charge +1, r²SCAN+rVV10 didn't hold a further hole at the defect.", "At the charge -1, r²SCAN+rVV10 didn't hold a further electron at the defect.", "At the charge -2, r²SCAN+rVV10 didn't hold a further electron at the defect."], "host_values": {"lattice_constants_Å": {"HSE06": [3.395, 5.007], "r²SCAN+rVV10": [3.401, 5.007], "rev-vdW-DF2": [3.396, 4.993]}, "bonds_in_HSE06_Å": {"S–S": [2.03], "Ti–S": [2.44, 2.47, 2.66]}, "band_gap_eV": {"HSE06": 1.09, "screened hybrid": 1.51, "r²SCAN+rVV10": 0.52, "rev-vdW-DF2": 0.3, "r²SCAN+rVV10 with spin–orbit coupling": 0.52, "G₀W₀ from r²SCAN, on HSE06's structure": 1.37}, "valence_band_from_the_vacuum_eV": {"HSE06": -5.76, "screened hybrid": -6.03, "r²SCAN+rVV10": -5.59, "rev-vdW-DF2": -5.58, "r²SCAN+rVV10 with spin–orbit coupling": -5.59}, "static_screening_length_in_r²SCAN+rVV10_Å": 69.6, "formation_energy_eV_per_formula_unit": {"HSE06": -4.48, "r²SCAN+rVV10": -4.47, "rev-vdW-DF2": -4.16}}, "formation_energy_when_neutral_eV": {"from solid Se (P3_121) and α-S": {"HSE06": 0.34, "r²SCAN+rVV10": 0.41, "rev-vdW-DF2": 0.46}, "on the two limits": "They are lower bounds, since a guest's own compounds with the host's elements may form first, which can raise them by several eV.", "Ti-rich, with Se from solid Se (P3_121)": {"HSE06": -1.15, "r²SCAN+rVV10": -1.08, "rev-vdW-DF2": -0.92}, "S-rich, with Se from solid Se (P3_121)": {"HSE06": 0.34, "r²SCAN+rVV10": 0.41, "rev-vdW-DF2": 0.46}}, "charge_with_the_Fermi_level_at_mid_gap": {"HSE06": "0", "screened hybrid": "0", "r²SCAN+rVV10": "0", "rev-vdW-DF2": "0"}, "charges_stable_within_the_gap": {"HSE06": [0], "screened hybrid": [0]}, "charge_transition_levels": [], "agreement_of_the_methods": "HSE06, r²SCAN+rVV10 and rev-vdW-DF2 agree on the sign of the formation energy from the elements, and span 0.12 eV, or 26% of the largest. HSE06, screened hybrid, r²SCAN+rVV10 and rev-vdW-DF2 agree on its charge at mid-gap.", "states": [{"charge": 0, "method": "HSE06", "net_spin_μB": 0, "structure": "One Se lies 0.06 Å outwards from a site of S, with 4 Ti at 2.54 (×2) and 2.70 (×2) Å.", "Bader_charges_e": ["Se -0.82"], "one_electron_levels_in_the_gap_eV": {"HSE06": [], "r²SCAN+rVV10 with spin–orbit coupling": []}, "nearest_atoms": ["Se 0.00 0.00 0.50", "Ti 1.72 0.00 -1.36", "Ti -1.72 0.00 -1.36", "Ti 0.00 -2.56 1.37", "Ti 0.00 2.56 1.36", "S 1.69 2.51 -0.42", "S -1.69 -2.51 -0.42", "S 1.69 -2.51 -0.42", "S -1.69 2.51 -0.42", "S 1.70 1.52 2.83", "S -1.70 -1.52 2.83", "S 1.70 -1.52 2.83", "S -1.70 1.52 2.83", "S -3.40 0.00 0.42", "S 3.40 0.00 0.42", "S 0.00 -1.01 -2.83", "S 0.00 1.01 -2.83"]}], "run_times": ["r²SCAN+rVV10 single point in our DFT code (64 atoms): 19 s on 4 vCPUs (AMD EPYC).", "r²SCAN+rVV10 rough relaxations of the search, up to eight in turn, in our DFT code, 14 runs (64 atoms): 41 to 1,014 s each on 4 vCPUs (AMD EPYC 9755).", "relaxations with a learned potential, and not DFT (64 atoms): 8 s on one shared H100.", "r²SCAN+rVV10 single point in our DFT code, 3 runs (192 atoms): 58 to 150 s each on 16 vCPUs (AMD EPYC, AMD EPYC 9755).", "r²SCAN+rVV10 relaxation in our DFT code, 7 runs (192 atoms): 147 to 463 s each on 16 vCPUs (AMD EPYC 9755).", "HSE06 single point in our DFT code (192 atoms): 14 s on one H200.", "HSE06 relaxation in our DFT code (192 atoms): 14 s on one H100.", "HSE06 search for a lower electronic state in our DFT code (192 atoms): 64 s on one H100.", "r²SCAN+rVV10 search for a lower electronic state in our DFT code (192 atoms): 1,125 s on 16 vCPUs (AMD EPYC 9755).", "screened hybrid single point in our DFT code (192 atoms): 42 s on one H200.", "screened hybrid single point with a search for a lower electronic state in our DFT code (192 atoms): 65 s on one H100.", "rev-vdW-DF2 single point in our DFT code (192 atoms): 39 s on 16 vCPUs (AMD EPYC).", "rev-vdW-DF2 relaxation with a search for a lower electronic state in our DFT code (192 atoms): 214 s on 16 vCPUs (AMD EPYC 9755).", "r²SCAN+rVV10 spin–orbit single point in our DFT code (192 atoms): 20 s on one H200.", "r²SCAN+rVV10 spin–orbit single point with a search for a lower electronic state in our DFT code (192 atoms): 30 s on one H100."]}